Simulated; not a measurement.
{"formula": "Rb2MnSnI6", "space_group": "R-3", "property": "magnetic ground state among collinear orders", "method": {"name": "r²SCAN+U+rVV10 (U = 1.7 eV on Mn)", "program": "dft", "known_error": "On oxides and halides with a U in our tests, it told rightly whether a magnet has a net moment or is an antiferromagnet in 158 of 184, missed measured ordered moments by 0.3 μB on average, and gave an order to 10 of 11 that really have none. Its competing phases and elements may have used any of our builds. Put on one zero, their energies agreed within 0.13 meV per atom in nine of ten, but about one magnetic run in fifty ended in another state."}, "notes": ["The moments are spins alone, and a site's is that within a sphere whose radius is about 0.4 of its atom's shortest bond.", "The values with spin–orbit coupling rest on a further run, with no atom moved and the spins started along c. All the others leave it out.", "In our tests on five chlorides and bromides, the gap in r²SCAN with a U was up to 1.5 eV too narrow."], "caution": "Some of these results are doubtful; see the notes after them.", "values": {"magnetic_order": "antiferromagnetic", "kind_of_order_is_decided_in_this_method": true, "net_moment_μB_per_formula_unit": 0.0, "site_moments_μB": {"Mn": [4.6, -4.6]}, "with_spin_orbit": {"sizes_of_spin_moments_μB": {"Mn": 4.6}}, "without_it_on_the_same_k_points": {"sizes_of_spin_moments_μB": {"Mn": 4.6}}, "list_of_orders": [{"order": "the ground state's order (spins opposed in 1/3 of the Mn–Mn pairs at 8.23 Å)", "energy_meV_per_magnetic_atom": -11.3}, {"order": "spins opposed in all of the Mn–Mn pairs at 8.23 Å", "energy_meV_per_magnetic_atom": -11.1}, {"order": "spins opposed in 2/3 of the Mn–Mn pairs at 8.23 Å", "energy_meV_per_magnetic_atom": -0.9}, {"order": "parallel spins", "energy_meV_per_magnetic_atom": 0}]}, "structure": {"cell": {"a": 8.477, "c": 19.865}, "sites": [["Rb", "6c", 0, 0, 0.2453], ["Mn", "3a", 0, 0, 0], ["Sn", "3b", 0, 0, 0.5], ["I", "18f", 0.0164, 0.436, 0.7486]], "relaxed_in": "r²SCAN+U+rVV10 (U = 1.7 eV on Mn)", "starting_structure": "a calculated one from the Alexandria database"}, "ground_state": {"method": "r²SCAN+U+rVV10", "program": "dft", "energy_above_hull_meV_per_atom": 40}, "notes_on_the_results": {"notes": ["By their coarse meshes of k-points, the list's energies can be several meV off.", "Spins are opposed in 1/3 of the Mn–Mn pairs at 8.23 Å and in 2/3 at 8.48 Å. The spins form alternating (101) layers, 6.9 Å apart. With its spins parallel, the net moment is 5.00 μB per formula unit, which counts the spin outside the spheres too.", "This is the lowest state found from four collinear starts. The list's distances and energies, per Mn, are from rougher runs with fewer k-points, on the structure relaxed from parallel spins. With the full k-points, and relaxed only where that promised a gain, this state lies 4.3 meV per Mn below parallel spins. Relaxing this order promised next to no gain, so its structure is the one to which the parallel start relaxed."]}}